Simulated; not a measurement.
{"formula": "Zn2Sn2Sb3As", "space_group": "C2", "property": "spin–orbit splittings at the band edges", "method": {"name": "r²SCAN with spin–orbit coupling", "program": "dft", "known_error": "In our tests on 11 semiconductors with no atom heavier than tellurium, r²SCAN's split-off energies were typically 5% under the measured ones (in Carrier and Wei, arXiv:cond-mat/0403409), while its gaps are usually too narrow, and its spin splittings have had only one test against measurement (Sakano et al., arXiv:1205.3005)."}, "notes": ["The bands, and so the gap, were made self-consistent with spin–orbit coupling, with no atom moved.", "The remaining notes are on the crystal's structure and ground state.", "With spin–orbit coupling a gap in r²SCAN+rVV10 is usually too narrow, so it needn't be nearer the real one than the gap without."], "caution": "The crystal's structure or ground state is in some doubt; see the notes after the results.", "values": {"r²SCAN_gap_without_the_coupling_eV": 0.16, "r²SCAN_gap_with_the_coupling_eV": 0.0}, "structure": {"cell": {"a": 13.812, "b": 6.175, "c": 6.168, "beta": 116.41}, "sites": [["Zn", "4c", 0.1188, 0, 0.8542], ["Sn", "4c", 0.1221, 0.5257, 0.3825], ["Sb", "2a", 0, 0.2393, 0], ["Sb", "4c", 0.2496, 0.2633, 0.7793], ["As", "2b", 0, 0.7845, 0.5]], "relaxed_in": "r²SCAN+rVV10", "starting_structure": "a calculated one from the Open Quantum Materials Database"}, "ground_state": {"method": "r²SCAN+rVV10", "program": "dft", "energy_above_hull_meV_per_atom": 11, "magnetic_order": "none"}, "notes_on_the_results": {"notes": ["With the coupling any gap is under 0.05 eV in this functional, so there are no band edges to tell of.", "HSE06 with the coupling keeps a gap, of 0.28 eV.", "The remaining notes are on the crystal's structure and ground state.", "In r²SCAN+rVV10, a gap as narrow as this crystal's is often half the real one, or less."]}, "run_times": {"this_property": ["r²SCAN single point, 2 runs (8 atoms): 15 s (36 k-points) and 47 s (180 k-points) on 4 vCPUs (Intel Xeon).", "r²SCAN single point with band energies (8 atoms, 96 k-points, bands at 141 k-points): 14 s on 16 vCPUs (AMD EPYC).", "r²SCAN single point with band energies, 3 runs (8 atoms, 96 k-points, bands at 5 k-points): 17 to 33 s each on 4 vCPUs, summing to 80 s.", "r²SCAN+SOC single point with band energies (8 atoms, 72 k-points, with a search for the band edges over many further k-points): 3.0 min on 16 vCPUs (AMD EPYC).", "Together these used 61 vCPU-minutes."]}}